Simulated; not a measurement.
{"formula": "KOsH2Br8", "space_group": "P-1", "property": "altermagnetism and spin splitting", "method": {"name": "r²SCAN+rVV10", "program": "dft", "known_error": "Its classing of a given order agreed with a second analysis for all 137 antiferromagnets in our tests, so it is as sure as the calculated order and structure."}, "notes": ["The values leave out spin–orbit coupling.", "The remaining notes are on the crystal's structure and ground state.", "Without a U, the gap in r²SCAN+rVV10 of a compound with moments on an open d shell can be several times too narrow.", "With spin–orbit coupling a gap in r²SCAN+rVV10 is usually too narrow, so it needn't be nearer the real one than the gap without.", "The magnetic orders were compared without spin–orbit coupling, which is strong on Os, and can change which is lowest.", "r²SCAN+rVV10 can choose the wrong magnetic order, or give one to a crystal that really has none."], "structure": {"cell": {"a": 6.381, "b": 6.465, "c": 8.943, "alpha": 75.04, "beta": 81.82, "gamma": 78.23}, "sites": [["K", "1a", 0, 0, 0], ["Os", "1b", 0, 0, 0.5], ["H", "2i", 0.4332, 0.7236, 0.2764], ["Br", "2i", 0.1392, 0.2274, 0.2526], ["Br", "2i", 0.0988, 0.2433, 0.6387], ["Br", "2i", 0.3573, 0.7693, 0.5259], ["Br", "2i", 0.4864, 0.6984, 0.1171]], "relaxed_in": "r²SCAN+rVV10", "starting_structure": "a calculated one from the Alexandria database"}, "values": {"is_altermagnet": false, "largest_spin_moment_within_a_sphere_μB": 1.66}, "ground_state": {"method": "r²SCAN+rVV10", "program": "dft", "energy_above_hull_meV_per_atom": 21, "magnetic_order": "antiferromagnetic"}, "notes_on_the_results": {"notes": ["In the calculated order, spins are opposed in all of the Os–Os pairs at 6.38 Å and in all at 6.47 Å. The real crystal's pattern can be another.", "It isn't an altermagnet, since a translation takes one spin's atoms to the other's, which makes the two spins' bands the same at every k-point. None of the orders that were searched is one."]}}